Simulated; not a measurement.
{"formula": "Ca3Cu2Ge3", "space_group": "Cmcm", "property": "relaxed structure and formation energy", "method": {"name": "r²SCAN", "program": "dft", "known_error": "On alloys and other crystals with few anions or none in our tests, it missed measured formation enthalpies by 0.05 eV per atom and volumes by 1.5% on average. Its competing phases and elements may have used any of our builds. Put on one zero, their energies agreed within 0.13 meV per atom in nine of ten, but about one magnetic run in fifty ended in another state."}, "notes": ["A learned potential took the relaxation's first steps, and DFT finished it. No distortion of lower symmetry was looked for, except any that an order of spins or orbitals brings, so the crystal may be unstable against one.", "The hull is built from a list of measured and predicted phases of these elements, in the same method. Most of those were relaxed by a learned potential and then loosely by DFT, which in a few left the potential's cell as it was.", "In our tests the cohesive energies of 22 transition metals missed by 0.4 eV per atom on average, and a compound carries its elements' errors in proportion.", "The states at the Fermi level are averaged over about 0.1 eV.", "A label such as Ca1 counts that element's sites, in the structure's order.", "The formation energy is relative to fcc Ca, fcc Cu and diamond Ge.", "Our list of phases has no other structure of this formula, so none was compared."], "values": {"formation_energy_eV_per_atom": -0.558, "energy_above_hull_meV_per_atom": 21, "cohesive_energy_eV_per_atom": 3.77, "band_gap_eV": 0.0, "states_at_fermi_level_per_eV_per_atom": 0.37, "unenhanced_sommerfeld_coefficient_mJ_per_K2_per_mol_of_atoms": 0.86, "density_g_per_cm3": 4.74, "volume_Å3_per_atom": 20.36, "magnetic_order": "none", "dimensions_of_bonding": 3, "is_polar": false, "nearest_neighbours_Å": {"Cu–Ge": 2.49, "Ca–Ge": 3.01, "Ca–Cu": 3.03}, "neighbours": {"Ca1": "5 Ge (2 at 3.01, 2 at 3.07 and 1 at 3.14 Å), 4 Cu at 3.21 Å and 6 Ca (2 at 3.59 and 4 at 3.72 Å)", "Ca2": "4 Cu (2 at 3.03, 1 at 3.12 and 1 at 3.17 Å), 7 Ge at 3.03 to 3.25 Å and 4 Ca (1 at 3.59, 2 at 3.72 and 1 at 3.75 Å)", "Cu": "4 Ge (2 at 2.49, 1 at 2.55 and 1 at 2.72 Å) and 6 Ca at 3.03 to 3.21 Å", "Ge1": "2 Cu at 2.55 Å (121° apart) and 7 Ca (2 at 3.01, 4 at 3.08 and 1 at 3.14 Å)", "Ge2": "3 Cu (2 at 2.49 and 1 at 2.72 Å), 1 Ge at 2.62 Å and 6 Ca at 3.03 to 3.25 Å"}, "shortest_distances_of_other_pairs_Å": {"Cu–Cu": 3.65}, "lowest_mixture_of_other_formulas": [{"formula": "CaCuGe", "space_group": "Pnma", "share_of_atoms": 0.562, "formation_energy_eV_per_atom": -0.515, "structure_is_from": "the Materials Project"}, {"formula": "Ca3CuGe3", "space_group": "C2/m", "share_of_atoms": 0.438, "formation_energy_eV_per_atom": -0.66, "structure_is_from": "Alexandria"}], "energy_above_that_mixture_meV_per_atom": 21}, "structure": {"cell": {"a": 4.313, "b": 10.466, "c": 14.434}, "sites": [["Ca", "4c", 0, 0.1211, 0.25], ["Ca", "8f", 0, 0.4045, 0.11], ["Cu", "8f", 0, 0.2985, 0.5958], ["Ge", "4c", 0, 0.8212, 0.25], ["Ge", "8f", 0, 0.1141, 0.0373]], "relaxed_in": "r²SCAN", "before_relaxation": {"source": "a calculated one from the Alexandria database", "space_group": "Cmcm", "cell": {"a": 4.357, "b": 10.547, "c": 14.511}, "sites": [["Ca", "4c", 0, 0.124, 0.25], ["Ca", "8f", 0, 0.4068, 0.1109], ["Cu", "8f", 0, 0.2968, 0.5953], ["Ge", "4c", 0, 0.8246, 0.25], ["Ge", "8f", 0, 0.1149, 0.037]]}}, "notes_on_the_results": {"notes": ["The relaxed crystal is itself among the listed phases, one from Alexandria.", "No moments survive from a start with parallel spins."]}, "run_times": {"relaxation_and_ground_state": ["The learned potential PET-MAD, first guess at the structure, which DFT may not use (16 atoms): 16 s on 4 vCPUs (AMD EPYC).", "r²SCAN single point, 2 runs (16 atoms): 20 s (120 k-points, light settings) and 23 s (40 k-points, spin-polarised) on 4 vCPUs (AMD EPYC).", "r²SCAN single point, 2 runs (16 atoms): 13 s (120 k-points, spin-polarised, light settings) and 16 s (288 k-points) on 16 vCPUs (AMD EPYC).", "r²SCAN relaxation (16 atoms, 120 k-points, 5 steps): 14 s on 16 vCPUs (AMD EPYC).", "r²SCAN single point with band energies (16 atoms, 180 k-points, bands at 147 k-points): 31 s on 16 vCPUs (AMD EPYC).", "Together these used 24 vCPU-minutes."]}}